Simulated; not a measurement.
{"formula": "TaN", "space_group": "Fm-3m", "property": "relaxed structure and ground state", "method": {"name": "PBE+D3", "program": "dft", "in_general": "The crystal is relaxed with density functional theory in a plane-wave PAW code, using PBE+D3, with spin. That is PBE, a GGA functional, with the D3(BJ) correction for dispersion forces. DFT starts from a learned potential's guess (PET-MAD or PET-OMat) where that lies near the starting structure, and from the starting structure too where the guess goes far. A few collinear magnetic orders are tried wherever a moment survives, and the relaxation keeps the starting symmetry unless such an order lowers it. All this is at 0 K, for perfectly ordered crystals, without zero-point energy, spin–orbit coupling or a Hubbard U."}, "values": {"volume_Å3_per_atom": 10.54, "density_g_per_cm3": 15.36, "formation_energy_eV_per_atom": -0.964, "band_gap_eV": 0.0, "magnetic_order": "none"}, "structure": {"cell": {"a": 4.385}, "sites": [["Ta", "4a", 0, 0, 0], ["N", "4b", 0.5, 0.5, 0.5]], "relaxed_in": "PBE+D3", "starting_structure": "a calculated one from the Materials Project", "before_relaxation": {"space_group": "Fm-3m", "cell": {"a": 4.423}, "sites": [["Ta", "4a", 0, 0, 0], ["N", "4b", 0.5, 0.5, 0.5]]}}, "notes_on_the_results": {"notes": ["Relaxed TaN: space group Fm-3m, 2 atoms in the primitive cell, 10.54 Å³ per atom, 15.36 g/cm³", "Neighbours: Ta has 6 N at 2.19 Å and 12 Ta at 3.10 Å [TaN₆ octahedron]. N has 6 Ta at 2.19 Å.", "Formation energy: −0.964 eV per atom, from bcc Ta (space group Im-3m) and N₂ molecules.", "Magnetism: no moments. No lower state came from starting with parallel spins.", "Band gap (PBE+D3): none, so it is a metal. The density of states at the Fermi level, averaged over about 0.1 eV, is 0.37 per eV per atom."]}, "run_times": {"this_calculation": ["PBE+D3 single point, 4 runs (2 atoms): from 1 s (432 k-points, spin-polarised) to 2 s (14×14×14 k-mesh, spin-polarised, light settings) on 4 vCPUs (Intel Xeon), summing to 6 s.", "PBE+D3 relaxation, 2 runs (2 atoms, 4 steps): 4 s (16×16×16 k-mesh) and 5 s (21×21×21 k-mesh) on 4 vCPUs (Intel Xeon).", "PBE+D3 single point with band energies (2 atoms, 13×13×13 k-mesh, bands at 298 k-points): 1 s on 4 vCPUs (Intel Xeon).", "s-dftd3, D3 dispersion energies at several volumes (2 atoms): 1 s on 4 vCPUs (Intel Xeon).", "Together these used 68 vCPU-seconds."]}}